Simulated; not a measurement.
{"formula": "AgMg2AlS4", "space_group": "I-42m", "property": "electronic permittivity and Born charges", "method": {"name": "HSE06 perturbation theory, with the ions held, on the structure from r²SCAN", "program": "dft", "known_error": "In our tests of HSE06 on 19 crystals without moments, the electronic permittivity was typically 2% from the measured one, and at worst 35% too low."}, "notes": ["The indices and the reflectance, at normal incidence, hold well below the gap and above the vibrations, and the polarisability is by Clausius and Mossotti's relation. A single permittivity is a mean over directions, and the single index and the reflectance follow from the mean electronic permittivity. The principal indices are listed lowest first, and the birefringence is their spread.", "Tensors have x along a and y in the plane of a and b, and a Born tensor is that of the atom at its site's listed position, with a row for each direction of the field.", "The structure's stability wasn't tested in HSE06.", "The remaining notes are on the crystal's structure and ground state.", "r²SCAN puts Cu's and Ag's filled d levels too high, so such a compound's gap is typically 0.6 to 1.1 eV too narrow, and can close."], "values": {"electronic_permittivity": 4.33, "refractive_index": 2.08, "principal_refractive_indices": [2.047, 2.097, 2.097], "birefringence": 0.051, "reflectance_below_the_gap": 0.123, "electronic_polarisability_Å3_per_formula_unit": 22.1, "electronic_permittivity_tensor": [[4.4, 0, 0], [0, 4.4, 0], [0, 0, 4.19]], "born_charges_e": [{"site": "Ag", "mean": 0.99, "tensor": [[1.12, 0, 0], [0, 1.12, 0], [0, 0, 0.74]]}, {"site": "Mg", "mean": 1.99, "tensor": [[1.93, 0.06, 0], [-0.06, 1.93, 0], [0, 0, 2.09]]}, {"site": "Al", "mean": 2.52, "tensor": [[2.59, 0, 0], [0, 2.59, 0], [0, 0, 2.36]]}, {"site": "S", "mean": -1.87, "tensor": [[-1.9, -0.12, 0.31], [-0.12, -1.9, 0.31], [0.24, 0.24, -1.82]]}]}, "structure": {"cell": {"a": 5.718, "c": 10.75}, "sites": [["Ag", "2a", 0, 0, 0], ["Mg", "4d", 0, 0.5, 0.25], ["Al", "2b", 0, 0, 0.5], ["S", "8i", 0.2265, 0.2265, 0.3772]], "relaxed_in": "r²SCAN", "starting_structure": "a calculated one, made by putting other elements into a structure from the Materials Project or the Crystallography Open Database and relaxing it with the learned potential PET-OMat"}, "ground_state": {"method": "r²SCAN", "program": "dft", "energy_above_hull_meV_per_atom": 8, "magnetic_order": "none"}, "run_times": {"this_property": ["HSE06 single point (8 atoms, 16 k-points): 7 s on 16 vCPUs (AMD EPYC).", "HSE06 DFPT permittivity and Born charges with their ground state (8 atoms, 16 k-points): 3.4 min on 16 vCPUs (Intel Xeon).", "HSE06 DFPT permittivity and Born charges with their ground state (8 atoms, 75 k-points, 144-point k-mesh for the field's response in a reduced basis, 3×3×3 k-mesh for the exact exchange in that response): 29 min on 32 vCPUs (Intel Xeon).", "Together these used 16 vCPU-hours."]}}